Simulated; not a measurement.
{"formula": "Y2CrS4", "space_group": "Pca2_1", "property": "effective masses", "method": {"name": "r²SCAN without spin–orbit coupling or phonons, as the bare bands' conductivity masses, averaged over each edge's carriers at 300 K", "program": "The DFT code and BoltzTraP2 26.3.1", "known_error": "We have no test on magnets, whose masses depend strongly on the functional."}, "notes": ["A carrier's mass is the harmonic mean over directions.", "The distance to the next band is the least at one k-point, among the states within 0.1 eV of the edge.", "The moments are held in their order, which a real crystal may have lost at 300 K. Another order, even of nearly the same energy, can halve or double a heavy mass.", "The remaining notes are on the crystal's structure and ground state.", "r²SCAN can choose the wrong magnetic order, or give one to a crystal that really has none.", "r²SCAN puts the magnetic metals Cr, Fe and Co too low in energy beside many of their compounds, so this crystal's energy above the hull may be too high."], "caution": "Some of these results are doubtful; see the notes after them.", "values": {"electron_mass_mₑ": 0.68, "electron_masses_by_direction_mₑ": {"along b": 0.37, "along a": 1.1, "along c": 1.2}, "electron_density_of_states_mass_mₑ": 0.76, "effective_density_of_conduction_states_at_300_K_per_cm3": 1.7e+19, "conduction_bottom_at": "Γ", "distance_to_the_next_conduction_band_of_its_spin_eV": 0.15, "hole_mass_mₑ": 2.7, "hole_masses_by_direction_mₑ": {"along b": 1.4, "along a": 4.7, "along c": 5.1}, "hole_density_of_states_mass_mₑ": 2.8, "effective_density_of_valence_states_at_300_K_per_cm3": 1.2e+20, "valence_top_at": "Γ", "distance_to_the_next_valence_band_of_its_spin_eV": 0.0}, "structure": {"cell": {"a": 12.625, "b": 7.542, "c": 12.552}, "sites": [["Y", "4a", 0.1083, 0.112, 0], ["Y", "4a", 0.1277, 0.6136, 0.3606], ["Y", "4a", 0.1359, 0.3628, 0.6917], ["Y", "4a", 0.135, 0.863, 0.6953], ["Cr", "4a", 0.1113, 0.6124, 0.9922], ["Cr", "4a", 0.127, 0.1148, 0.3643], ["S", "4a", 0.0083, 0.1145, 0.8078], ["S", "4a", 0.0265, 0.6129, 0.5548], ["S", "4a", 0.0288, 0.6155, 0.8173], ["S", "4a", 0.0524, 0.1149, 0.5466], ["S", "4a", 0.2086, 0.1115, 0.189], ["S", "4a", 0.2108, 0.6137, 0.1623], ["S", "4a", 0.2251, 0.8505, 0.9157], ["S", "4a", 0.2408, 0.3476, 0.9084]], "relaxed_in": "r²SCAN", "starting_structure": "a calculated one from the Materials Project"}, "ground_state": {"method": "r²SCAN", "program": "dft", "energy_above_hull_meV_per_atom": 28, "magnetic_order": "antiferromagnetic"}, "notes_on_the_results": {"notes": ["The gap of these bands, 0.37 eV, is well under HSE06's, 1.32, but HSE06 can overstate the gaps of such compounds, so either may be the nearer.", "The real crystal may be a metal, without these band edges.", "The remaining notes are on the crystal's structure and ground state.", "Without a U, the gap in r²SCAN of a compound with moments on an open d shell can be several times too narrow."]}, "run_times": {"this_property": ["r²SCAN single point with band energies, 9 runs (56 atoms, 45 k-points, spin-polarised): from 2.2 min (bands at 20 k-points) to 13 min (bands at 160 k-points) on 16 vCPUs (AMD EPYC), summing to 74 min.", "BoltzTraP2, band interpolation and Boltzmann transport (56 atoms, 14 bands, 387 irreducible k-points): 8 s on 4 vCPUs (AMD EPYC).", "Together these used 20 vCPU-hours."]}}